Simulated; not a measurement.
{"series": "Capture at the levels of v_Ga in wurtzite GaN", "what_changes": "the charge", "about": "These values are gathered from the members' own records, and the series may have further members that aren't given here. A pair of members is compared in the methods that have both. The methods disagree on it if two put it in opposite orders, each by more than any stated margin, and it's otherwise too close to tell if one is within that margin. Signs are counted likewise. A percentage is null where the mean size is within the margin. Agreement between methods doesn't show that they're right.", "quantities": [{"quantity": "the level above the valence band, in eV", "methods_and_checks": ["DFT, in supercells of 120 to 224 sites, with the screened hybrid HSE06, r²SCAN with 1/ε∞ of exact exchange (DD-r²SCAN), the middle-range hybrid HISS and plain r²SCAN. Each has its own band edges and its own curves, along the line between the two charges' minima. A small v is a vacancy. HSE06's levels passed their lab check, missing 55 measured ones, mostly in Si, Ge and GaN, by 0.13 eV on average (10% of the gap), while HISS's and r²SCAN's failed it. HSE06's differences within a host missed by 0.14 eV, nearly their own mean size, its only three in oxides were about 0.4 eV too shallow, and no gate oxide or silicon nitride was checked."], "members": [{"member": "(+1/0)", "note": "Its own record has further notes.", "HSE06": 0.78, "DD-r²SCAN": 1.09, "r²SCAN": 0.2}, {"member": "(0/-1)", "note": "Its own record has further notes.", "HSE06": 1.42, "DD-r²SCAN": 1.7, "HISS": 1.84, "r²SCAN": 0.99}, {"member": "(-1/-2)", "note": "Its own record has further notes.", "HSE06": 1.83, "DD-r²SCAN": 2.12, "HISS": 2.26, "r²SCAN": 1.36}, {"member": "(-2/-3)", "HSE06": 2.21, "DD-r²SCAN": 2.5, "HISS": 2.64, "r²SCAN": 1.73}]}, {"quantity": "the mean of the two charges' relaxation energies, in eV", "methods_and_checks": ["DFT, in supercells of 120 to 224 sites, with the screened hybrid HSE06, r²SCAN with 1/ε∞ of exact exchange (DD-r²SCAN), the middle-range hybrid HISS and plain r²SCAN. Each has its own band edges and its own curves, along the line between the two charges' minima. A small v is a vacancy. These missed their lab check: 20 in HSE06, mostly in GaN, were too large by 0.17 eV on average (53% of their mean), as an offset and not a factor, though changes within a host were good to 28%."], "members": [{"member": "(+1/0)", "note": "Its own record has further notes. In HSE06, DD-r²SCAN and HISS v_Ga(0) changes its electronic state on the way to the conduction band, probably as its remaining hole hops to the carrier's atom.", "HSE06": 0.55, "DD-r²SCAN": 0.61, "HISS": 0.72, "r²SCAN": 0.36}, {"member": "(0/-1)", "note": "Its own record has further notes.", "HSE06": 0.51, "DD-r²SCAN": 0.54, "HISS": 0.7, "r²SCAN": 0.37}, {"member": "(-1/-2)", "note": "Its own record has further notes.", "HSE06": 0.55, "DD-r²SCAN": 0.61, "HISS": 0.71, "r²SCAN": 0.33}, {"member": "(-2/-3)", "DD-r²SCAN": 0.64, "HISS": 0.72}]}, {"quantity": "the classical barrier to capturing an electron, in eV, where the level is in the gap and the curves give one under 2.5", "methods_and_checks": ["DFT, in supercells of 120 to 224 sites, with the screened hybrid HSE06, r²SCAN with 1/ε∞ of exact exchange (DD-r²SCAN), the middle-range hybrid HISS and plain r²SCAN. Each has its own band edges and its own curves, along the line between the two charges' minima. A small v is a vacancy. These missed their lab check: half of 16 in HSE06 were 0.12 to 2.3 eV where the measured activation energy is under 0.09, so a high one doesn't show that the real capture is slow."], "members": [{"member": "(+1/0)", "note": "Its own record has further notes. HSE06's is 1.0 to 2.2, by whether the extension is straight or follows the carrier's eigenvalue, whose 1.0 is usually the nearer. In HSE06 v_Ga(0) changes its electronic state on the way to the conduction band, probably as its remaining hole hops to the carrier's atom."}, {"member": "(0/-1)", "note": "Its own record has further notes. HSE06's and HISS's rest on an extended curve."}, {"member": "(-1/-2)", "note": "Its own record has further notes. HSE06's is 0.3 to 0.5, by where the extension begins. DD-r²SCAN's and HISS's rest on an extended curve. In HSE06 the range of the electron's barrier includes an extension from a point at which two orbitals seem to mix, which tends to be too high. In r²SCAN the carrier moves to other atoms on the way to the conduction band, and the curves follow it."}, {"member": "(-2/-3)", "HSE06": 0.05, "DD-r²SCAN": 0.09, "r²SCAN": 0.01}]}, {"quantity": "the classical barrier to capturing a hole, in eV, where the level is in the gap and the curves give one under 2.5", "methods_and_checks": ["DFT, in supercells of 120 to 224 sites, with the screened hybrid HSE06, r²SCAN with 1/ε∞ of exact exchange (DD-r²SCAN), the middle-range hybrid HISS and plain r²SCAN. Each has its own band edges and its own curves, along the line between the two charges' minima. A small v is a vacancy. These missed their lab check: half of 16 in HSE06 were 0.12 to 2.3 eV where the measured activation energy is under 0.09, so a high one doesn't show that the real capture is slow."], "members": [{"member": "(+1/0)", "note": "Its own record has further notes. HSE06's and DD-r²SCAN's rest on an extended curve.", "HSE06": 0.01, "DD-r²SCAN": 0.07, "r²SCAN": 0.02}, {"member": "(0/-1)", "note": "Its own record has further notes. HSE06's and HISS's rest on an extended curve."}, {"member": "(-1/-2)", "note": "Its own record has further notes. HSE06's, DD-r²SCAN's, HISS's and r²SCAN's rest on an extended curve."}, {"member": "(-2/-3)", "note": "HSE06's, DD-r²SCAN's and HISS's rest on an extended curve."}]}]}